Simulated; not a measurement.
{"formula": "Th2GeSe", "space_group": "R-3m", "property": "optical response and colour of a metal", "method": {"name": "r²SCAN+rVV10", "program": "dft", "known_error": "In our tests on 21 metals, its reflectance near 633 nm missed the measured one by 4 percentage points in the median, but by 19 to 28 in copper, TiN and AuAl₂, and in an earlier test by 38 in VN."}, "notes": ["The spectrum is that of independent particles, without local fields or spin–orbit coupling. The free electrons' damping isn't calculated, but taken as 0.1 eV. The transitions between bands are smeared by 0.1 eV, and their lifetimes, which would smooth peaks and dips, are left out.", "A reflectance is a flat surface's at normal incidence, and the colour is that of its mirror reflection in daylight. They and ε are means over polarisations. The film is free-standing and has that mean ε, and the sunlight is AM1.5G. The sphere is far smaller than the wavelength, and a value for a range is a mean over photon energy. The dip is the lowest clear local minimum from 390 to 750 nm, and its place is only rough.", "The lowest plasmon is taken as the first energy at which ε₁ rises through zero with an ε₂ under 2, or under 5 if that zero is sharp. The strongest peak of energy loss can lie far higher. Over 8 eV ε₁ often grazes zero, so the plasmon can be many eV wide, and another zero could have counted. Its energy hasn't been tested against measurement."], "values": {"unscreened_plasma_energy_of_free_electrons_eV": 4.7, "least_unscreened_plasma_energy_over_polarisations_eV": 4.51, "polarisation_of_plasmon_and_onset": "none, as they are those of the mean ε", "lowest_plasmon_eV": 13.71, "interband_onset_eV": null, "reflectance_percent": {"450 nm": 34, "550 nm": 32, "633 nm": 32, "650 nm": 31}, "permittivity_at_633_nm": {"ε1": 5.1, "ε2": 7.8}, "dip_in_reflectance": {"wavelength_nm": 730, "reflectance_percent": 24}, "interband_ε2": {"0.5 eV": 27, "0.75 eV": 11, "1 eV": 5.5, "1.25 eV": 3.4, "1.5 eV": 3.7, "2 eV": 7.7, "3 eV": 10, "5 eV": 7.2}, "colour_CIELAB": {"L*": 64, "a*": 0, "b*": -2, "C*": 2}, "sunlight_absorbed_by_an_opaque_piece_percent": 52, "daylight_through_a_10_nm_film_percent": 46, "width_of_hyperbolic_range_eV": 0.0, "absorption_of_a_small_sphere_in_water_um2_per_um3": {"400 to 700 nm": 14, "700 to 1350 nm": 16}, "mean_interband_ε2_from_800_to_2500_nm": 8.2}, "structure": {"cell": {"a": 4.272, "c": 20.651}, "sites": [["Th", "6c", 0, 0, 0.2538], ["Ge", "3a", 0, 0, 0], ["Se", "3b", 0, 0, 0.5]], "relaxed_in": "r²SCAN+rVV10", "starting_structure": "a calculated one from the Alexandria database"}, "ground_state": {"method": "r²SCAN+rVV10", "program": "dft", "energy_above_hull_meV_per_atom": 0, "magnetic_order": "none"}, "notes_on_the_results": {"notes": ["The free electrons' plasma energy is 4.70 eV (4.8 across c and 4.5 along c). The mean ε₁ first rises through zero at 1.53 eV, but with an ε₂ of 4.5 that is too damped to count as a plasmon. With such a loss a zero counts only if its width is under a fifth of its energy, and this one's width is 0.47 eV. The lowest zero that is sharp, or has little loss, is the plasmon at 13.71 eV.", "Up to 8 eV, the mean ε₂ of the transitions between bands has local peaks of 12 at 3.3 eV and 11 at 6.0 eV. It is already over 1 at 0.3 eV, the lowest energy that is looked at, so no onset is given. A clear window, in which it stays under 1 just above the plasmon, is looked for only where the plasmon lies under 5 eV.", "At 633 nm, depending on the polarisation, it reflects 33% across c and 30% along c, a contrast of 2 points by the unrounded values.", "Between 0.5 and 5 eV, a small sphere of it in water absorbs with its most prominent peak at 1.39 eV, where its cross-section for each volume is 37 μm² per μm³ and ε is −3.4 + 3.8i. The sphere's plasmon needs ε₁ near −3.5 and a small ε₂.", "From 5.98 eV to 6.24 eV, ε₁ is negative for one polarisation and positive for another, and that is the widest of several such stretches. But to count as hyperbolic it has to be larger in size than ε₂ in both, and no such range is 0.05 eV wide. Within that stretch it comes nearest at 6.14 eV, where ε is −1.9 + 9.8i across c and 2.3 + 12i along c."]}, "run_times": {"this_property": ["r²SCAN+rVV10 single point with independent-particle optics (4 atoms, 500 k-points, 83 bands, k·p interpolation between the k-points): 29 s on 4 vCPUs (AMD EPYC)."]}}